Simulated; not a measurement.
{"series": "Planar faults in wurtzite CdS", "what_changes": "the fault or slip", "about": "These values are gathered from the members' own records, and the series may have further members that aren't given here. A pair of members is compared in the methods that have both. The methods disagree on it if two put it in opposite orders, each by more than any stated margin, and it's otherwise too close to tell if one is within that margin. Signs are counted likewise. A percentage is null where the mean size is within the margin. Agreement between methods doesn't show that they're right.", "quantities": [{"quantity": "the fault's energy, in mJ/m²", "methods_and_checks": [{"for": ["I1 stacking fault on (0 0 0 1)", "I2 stacking fault on (0 0 0 1)", "I3 (T2) stacking fault on (0 0 0 1)", "extrinsic stacking fault on (0 0 0 1)", "inclusion of four cubically stacked layers on (0 0 0 1)"], "about": "r²SCAN relaxed a member in our DFT code, with plane waves and PAW, and any other functional is a single point on that structure, scaled to its own volume but for HSE06 and TASK. Against measured intrinsic, I2 and single Shockley faults in 20 semiconductors, the median error was 10% (6 mJ/m²) in r²SCAN, 11% in HSE06, 18% in PBEsol and 29% in LDA. r²SCAN missed by a factor of 1.7 to 4.6 in ZnO, where it was low, and in GaN, InN, BeO, ZnS and ZnSe, where it was high. Other stackings' energies weren't checked."}, {"for": ["inversion domain boundary of the type IDB* on (1 0 -1 0)", "inversion domain boundary of the type IDB* on (1 1 -2 0)", "prismatic stacking fault on (1 1 -2 0), with a shift of 1/2[1 -1 0 1]"], "about": "r²SCAN relaxed a member in our DFT code, with plane waves and PAW, and any other functional is a single point on that structure, scaled to its own volume but for HSE06 and TASK. Boundaries of this sort haven't been checked against measurements."}], "members": [{"member": "I1 stacking fault on (0 0 0 1)", "r2SCAN": 6.0, "HSE06": 5.9, "PBEsol": 3.6, "LDA": 2.2}, {"member": "I2 stacking fault on (0 0 0 1)", "r2SCAN": 12.2, "HSE06": 12.0, "PBEsol": 7.4, "LDA": 4.6}, {"member": "I3 (T2) stacking fault on (0 0 0 1)", "r2SCAN": 12.1, "HSE06": 11.8, "PBEsol": 7.3, "LDA": 4.4}, {"member": "extrinsic stacking fault on (0 0 0 1)", "r2SCAN": 18.4, "HSE06": 18.0, "PBEsol": 11.1, "LDA": 6.9}, {"member": "inclusion of four cubically stacked layers on (0 0 0 1)", "r2SCAN": 24.5, "HSE06": 24.0, "PBEsol": 14.9, "LDA": 9.3}, {"member": "inversion domain boundary of the type IDB* on (1 0 -1 0)", "r2SCAN": 104.0, "HSE06": 94.3, "PBEsol": 104.0, "LDA": 123.0}, {"member": "inversion domain boundary of the type IDB* on (1 1 -2 0)", "r2SCAN": 122.0, "HSE06": 110.0, "PBEsol": 122.0, "LDA": 144.0}, {"member": "prismatic stacking fault on (1 1 -2 0), with a shift of 1/2[1 -1 0 1]", "r2SCAN": 260.0, "HSE06": 245.0, "PBEsol": 248.0, "LDA": 286.0, "r2SCAN in VASP": 261.0}], "agreement": {"margin": 2.0, "all methods": {"on_each_member's_sign": {"agree": 8, "disagree": 0}, "on_each_pair's_order": {"agree": 27, "disagree": 0, "too_close_to_tell": 1}}, "HSE06 against r2SCAN": {"on_each_member's_sign": {"agree": 8, "disagree": 0}, "on_each_pair's_order": {"agree": 27, "disagree": 0, "too_close_to_tell": 1}, "mean_difference": -4.78, "mean_absolute_difference_as_percent_of_the_mean_size": 6.8, "mean_absolute_difference_in_changes_between_members_as_percent_of_their_mean_size": 7.3}, "PBEsol against r2SCAN": {"on_each_member's_sign": {"agree": 8, "disagree": 0}, "on_each_pair's_order": {"agree": 27, "disagree": 0, "too_close_to_tell": 1}, "mean_difference": -5.11, "mean_absolute_difference_as_percent_of_the_mean_size": 7.3, "mean_absolute_difference_in_changes_between_members_as_percent_of_their_mean_size": 5.6}, "LDA against r2SCAN": {"on_each_member's_sign": {"agree": 8, "disagree": 0}, "on_each_pair's_order": {"agree": 27, "disagree": 0, "too_close_to_tell": 1}, "mean_difference": 2.65, "mean_absolute_difference_as_percent_of_the_mean_size": 20.2, "mean_absolute_difference_in_changes_between_members_as_percent_of_their_mean_size": 20.7}}}, {"quantity": "the narrowing of the gap in the repeated cell, in eV", "methods_and_checks": ["Repeating the fault confines an edge that it doesn't bind, which lessens a narrowing or makes it negative. A lone fault has no such part. r²SCAN relaxed a member in our DFT code, with plane waves and PAW, and any other functional is a single point on that structure, scaled to its own volume but for HSE06 and TASK. Against 12 measured falls of an exciton's energy at stacking faults, HSE06's narrowing had a median error of 23% (0.03 eV). It was within 15% for six of seven faults in 4H-SiC and 78% too large for the (4,1) fault, and 31 to 52% too small in GaN, ZnO and GaAs. Other boundaries' levels weren't checked. Cells half as long again moved five narrowings by 0.02 eV (14%) on average, and more than doubled 3C-SiC's, which is polar."], "members": [{"member": "I1 stacking fault on (0 0 0 1)", "HSE06": 0.009, "r2SCAN": 0.01, "TASK": 0.013}, {"member": "I2 stacking fault on (0 0 0 1)", "HSE06": 0.023, "r2SCAN": 0.023, "TASK": 0.032}, {"member": "I3 (T2) stacking fault on (0 0 0 1)", "HSE06": 0.021, "r2SCAN": 0.022, "TASK": 0.03}, {"member": "extrinsic stacking fault on (0 0 0 1)", "HSE06": 0.038, "r2SCAN": 0.038, "TASK": 0.054}, {"member": "inclusion of four cubically stacked layers on (0 0 0 1)", "HSE06": 0.054, "r2SCAN": 0.054, "TASK": 0.077}, {"member": "inversion domain boundary of the type IDB* on (1 0 -1 0)", "HSE06": -0.01, "r2SCAN": -0.009, "TASK": -0.01}, {"member": "inversion domain boundary of the type IDB* on (1 1 -2 0)", "HSE06": -0.012, "r2SCAN": -0.011, "TASK": -0.014}, {"member": "prismatic stacking fault on (1 1 -2 0), with a shift of 1/2[1 -1 0 1]", "HSE06": 0.044, "r2SCAN": 0.041, "TASK": 0.054}], "agreement": {"margin": 0.01, "all methods": {"on_each_member's_sign": {"agree": 6, "disagree": 0, "too_close_to_tell": 2}, "on_each_pair's_order": {"agree": 24, "disagree": 0, "too_close_to_tell": 4}}, "r2SCAN against HSE06": {"on_each_member's_sign": {"agree": 6, "disagree": 0, "too_close_to_tell": 2}, "on_each_pair's_order": {"agree": 24, "disagree": 0, "too_close_to_tell": 4}, "mean_difference": 0.000125, "mean_absolute_difference_as_percent_of_the_mean_size": 3.3, "mean_absolute_difference_in_changes_between_members_as_percent_of_their_mean_size": 4.5}, "TASK against HSE06": {"on_each_member's_sign": {"agree": 6, "disagree": 0, "too_close_to_tell": 2}, "on_each_pair's_order": {"agree": 24, "disagree": 0, "too_close_to_tell": 4}, "mean_difference": 0.00863, "mean_absolute_difference_as_percent_of_the_mean_size": 34.6, "mean_absolute_difference_in_changes_between_members_as_percent_of_their_mean_size": 33.3}}}]}